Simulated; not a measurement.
{"material": "β-AlIn₀.₅Ga₀.₅O₃/β-Ga₂O₃ on β-Ga₂O₃(−201)", "family": "junctions of β-Ga₂O₃'s alloys", "design": {"substrate": "beta-Ga2O3", "face": "-201", "first": "beta-AlIn0.5Ga0.5O3", "second": "beta-Ga2O3"}, "junction": "β-AlIn₀.₅Ga₀.₅O₃/β-Ga₂O₃ on β-Ga₂O₃(−201)", "structure": "β-gallia", "substrate": "β-Ga₂O₃", "face": "(−201)", "method": {"program": "dft", "version": "0.2.0 for most permittivities and relaxations of superlattices", "settings": "PAW at 520 eV. Each layer is relaxed in r²SCAN as a strained bulk crystal. Its band edges are those of a dielectric-dependent hybrid, which is PBE0 with its share of exact exchange set once to the inverse of the layer's electronic permittivity in r²SCAN. r²SCAN adds the shifts from a finer k-mesh and from spin–orbit coupling. The potentials at the atoms of an r²SCAN superlattice line up the two layers, whose middles are held while the interfaces relax, and the barriers are the mean of its two interfaces'."}, "check_against_measurements": {"summary": "The barrier for electrons was compared with 10 measured junctions of β-(Al,Ga)₂O₃ on β-Ga₂O₃ (Bhuiyan et al., 2020, 2021 and 2023; Wakabayashi et al., 2018), each a valence offset from photoemission plus measured gaps, with up to 52% Al, which was rounded to eighths. Its mean error was 0.07 eV in a value and 0.12 eV in a change between two junctions, but nine of the ten come from one laboratory and are uncertain by 0.15 to 0.2 eV, and four are on (100), which isn't offered here since its calculated value depends by up to 0.2 eV on where the alloy's cell is cut. The barrier for holes, on which the type of alignment rests, failed its check, and the face's effect, alloys with In or more Al, other substrates and the gaps are unchecked.", "properties": {"barrier for electrons": {"bar": "met", "least_change_taken_as_resolved": "0.2 eV"}}, "failed": {"barrier for holes": "an error in a change of 0.133 eV, against a bar of 0.06 and 0.125 for predicting no change"}}, "warnings": "An alloy is one small ordered cell, the interfaces are undoped, and the atoms don't vibrate. Whether a layer could be grown, or would relax its strain, separate or take another structure, is untested.", "definitions": "The barrier for electrons is the second layer's conduction edge less the first's, and that for holes is the first's valence edge less the second's. Of the four methods, the last is the result, and the only one that the check against measurements speaks of. The substrate only sets the lattice in the plane. Strain is positive under tension, against a lattice that in an alloy is interpolated linearly between calculated ones.", "barriers_from_the_first_layer_into_the_second_eV": {"r²SCAN": {"electrons": -0.302, "holes": 0.412}, "HSE06": {"electrons": -0.211, "holes": 0.397}, "dielectric-dependent hybrid": {"electrons": -0.294, "holes": 0.217}, "that hybrid with spin–orbit coupling": {"electrons": -0.294, "holes": 0.217}}, "calculated_alignment": "staggered (type II)", "layers": [{"material": "β-AlIn₀.₅Ga₀.₅O₃", "is_an_ordered_model_of_an_alloy": true, "strains_along_the_cell_vectors_in_the_plane_percent": [-1.62, -0.95], "principal_strains_in_the_plane_percent": [-1.62, -0.95], "strain_along_the_growth_percent": 1.44, "mean_bonds_A": {"In–O": 2.127, "Al–O": 1.968, "Al–O in tetrahedra": 1.788, "Ga–O in tetrahedra": 1.829}, "electronic_permittivity_r2scan": 3.44, "share_of_exact_exchange": 0.291, "orbitals_of_the_edges_r2scan": {"valence": {"O 2p": 0.97, "Al 3p": 0.018}, "conduction": {"O 2s": 0.264, "O 2p": 0.135, "In 5s": 0.232, "In 5p": 0.024, "Al 3s": 0.102, "Al 3p": 0.01, "Ga 4s": 0.229}}, "gap_eV": {"r²SCAN": 2.914, "HSE06": 3.988, "dielectric-dependent hybrid": 5.126, "that hybrid with spin–orbit coupling": 5.128}, "structure_before_relaxing_A": {"symbols": ["O", "O", "O", "O", "O", "O", "O", "O", "O", "O", "O", "O", "In", "Al", "In", "Al", "Al", "Ga", "Al", "Ga"], "cell": [[14.736743, 0.0, 0.0], [0.0, 3.039, 0.0], [3.468076, 0.0, 4.728892]], "positions": [[3.302029, 0.0, 1.02617], [10.670401, 1.5195, 1.02617], [13.068157, 0.0, 1.040356], [5.699786, 1.5195, 1.040356], [8.228465, 0.0, 1.253156], [15.596837, 1.5195, 1.253156], [9.976354, 0.0, 3.475736], [2.607983, 1.5195, 3.475736], [5.136662, 0.0, 3.688536], [12.505033, 1.5195, 3.688536], [14.90279, 0.0, 3.702723], [7.534418, 1.5195, 3.702723], [5.031301, 0.0, 0.028373], [12.399673, 1.5195, 0.028373], [13.173518, 0.0, 4.700519], [5.805146, 1.5195, 4.700519], [14.745646, 0.0, 1.820624], [7.377274, 1.5195, 1.820624], [3.459173, 0.0, 2.908269], [10.827545, 1.5195, 2.908269]]}, "structure_after_relaxing_A": {"symbols": ["O", "O", "O", "O", "O", "O", "O", "O", "O", "O", "O", "O", "In", "Al", "In", "Al", "Al", "Ga", "Al", "Ga"], "cell": [[14.736743, 0.0, 0.0], [0.0, 3.039, 0.0], [3.424913, 0.0, 4.759716]], "positions": [[3.081755, -0.0, 1.149091], [10.918214, 1.5195, 0.984015], [13.233516, 0.0, 0.891192], [5.628904, 1.5195, 1.2705], [8.149829, -0.0, 1.345905], [15.51059, 1.5195, 1.293833], [10.011827, 0.0, 3.413811], [2.651066, 1.5195, 3.465883], [4.928141, -0.0, 3.868524], [12.532752, 1.5195, 3.489216], [15.079901, 0.0, 3.610625], [7.243443, 1.5195, 3.775701], [4.948573, -0.0, 0.042468], [12.594672, 1.5195, -0.066787], [13.213083, 0.0, 4.717248], [5.566984, 1.5195, 4.826503], [14.769479, 0.0, 1.810564], [7.293885, 1.5195, 1.936476], [3.392178, -0.0, 2.949153], [10.867772, 1.5195, 2.823241]]}}, {"material": "β-Ga₂O₃", "is_an_ordered_model_of_an_alloy": false, "strains_along_the_cell_vectors_in_the_plane_percent": [0.0, 0.0], "principal_strains_in_the_plane_percent": [0.0, 0.0], "strain_along_the_growth_percent": -0.01, "mean_bonds_A": {"Ga–O": 1.998, "Ga–O in tetrahedra": 1.844}, "electronic_permittivity_r2scan": 3.77, "share_of_exact_exchange": 0.265, "orbitals_of_the_edges_r2scan": {"valence": {"O 2p": 0.986, "Ga 4p": 0.005, "Ga 3d": 0.007}, "conduction": {"O 2s": 0.318, "O 2p": 0.009, "Ga 4s": 0.66, "Ga 4p": 0.012}}, "gap_eV": {"r²SCAN": 3.023, "HSE06": 4.173, "dielectric-dependent hybrid": 5.05, "that hybrid with spin–orbit coupling": 5.05}, "structure_before_relaxing_A": {"symbols": ["O", "O", "O", "O", "O", "O", "O", "O", "O", "O", "O", "O", "Ga", "Ga", "Ga", "Ga", "Ga", "Ga", "Ga", "Ga"], "cell": [[14.736743, 0.0, 0.0], [0.0, 3.039, 0.0], [3.426622, 0.0, 4.690708]], "positions": [[3.293034, 0.0, 1.017884], [10.661405, 1.5195, 1.017884], [13.059038, 0.0, 1.031956], [5.690666, 1.5195, 1.031956], [8.21748, 0.0, 1.243038], [15.585851, 1.5195, 1.243038], [9.945886, 0.0, 3.44767], [2.577514, 1.5195, 3.44767], [5.104328, 0.0, 3.658752], [12.4727, 1.5195, 3.658752], [14.870332, 0.0, 3.672824], [7.50196, 1.5195, 3.672824], [5.031053, 0.0, 0.028144], [12.399424, 1.5195, 0.028144], [13.132313, 0.0, 4.662564], [5.763942, 1.5195, 4.662564], [14.729686, 0.0, 1.805923], [7.361314, 1.5195, 1.805923], [3.43368, 0.0, 2.884785], [10.802051, 1.5195, 2.884785]]}, "structure_after_relaxing_A": {"symbols": ["O", "O", "O", "O", "O", "O", "O", "O", "O", "O", "O", "O", "Ga", "Ga", "Ga", "Ga", "Ga", "Ga", "Ga", "Ga"], "cell": [[14.736743, 0.0, 0.0], [0.0, 3.039, 0.0], [3.426225, 0.0, 4.690446]], "positions": [[3.297421, 0.0, 1.017088], [10.665793, 1.5195, 1.017088], [13.067988, 0.0, 1.028597], [5.699616, 1.5195, 1.028597], [8.21696, 0.0, 1.236685], [15.585331, 1.5195, 1.236685], [9.946008, 0.0, 3.453761], [2.577637, 1.5195, 3.453761], [5.09498, 0.0, 3.661849], [12.463352, 1.5195, 3.661849], [14.865547, 0.0, 3.673358], [7.497175, 1.5195, 3.673358], [5.039426, 0.0, 0.014017], [12.407798, 1.5195, 0.014017], [13.123541, 0.0, 4.676429], [5.75517, 1.5195, 4.676429], [14.726074, 0.0, 1.811683], [7.357702, 1.5195, 1.811683], [3.436894, 0.0, 2.878763], [10.805266, 1.5195, 2.878763]]}}], "superlattice": {"thicknesses_A": {"β-AlIn₀.₅Ga₀.₅O₃": 14.3, "β-Ga₂O₃": 14.1}, "atoms_held": [1, 4, 7, 10, 13, 16, 19, 22, 25, 28, 31, 34, 37, 40, 43, 46, 49, 52, 55, 58, 61, 64, 67, 70, 73, 76, 79, 82, 85, 88, 91, 94, 97, 100, 103, 106, 109, 112, 115, 118], "structure_before_relaxing_A": {"symbols": ["O", "O", "O", "O", "O", "O", "O", "O", "O", "O", "O", "O", "O", "O", "O", "O", "O", "O", "O", "O", "O", "O", "O", "O", "O", "O", "O", "O", "O", "O", "O", "O", "O", "O", "O", "O", "In", "In", "In", "Al", "Al", "Al", "In", "In", "In", "Al", "Al", "Al", "Al", "Al", "Al", "Ga", "Ga", "Ga", "Al", "Al", "Al", "Ga", "Ga", "Ga", "O", "O", "O", "O", "O", "O", "O", "O", "O", "O", "O", "O", "O", "O", "O", "O", "O", "O", "O", "O", "O", "O", "O", "O", "O", "O", "O", "O", "O", "O", "O", "O", "O", "O", "O", "O", "Ga", "Ga", "Ga", "Ga", "Ga", "Ga", "Ga", "Ga", "Ga", "Ga", "Ga", "Ga", "Ga", "Ga", "Ga", "Ga", "Ga", "Ga", "Ga", "Ga", "Ga", "Ga", "Ga", "Ga"], "cell": [[14.736743, 0.0, 0.0], [0.0, 3.039, 0.0], [5.816671, 0.0, 28.350486]], "positions": [[3.081755, 0.0, 1.149091], [6.506668, 0.0, 5.908807], [9.931581, 0.0, 10.668523], [10.918214, 1.5195, 0.984015], [14.343127, 1.5195, 5.743731], [3.031297, 1.5195, 10.503447], [13.233516, 0.0, 0.891192], [1.921686, 0.0, 5.650908], [5.346599, 0.0, 10.410624], [5.628904, 1.5195, 1.2705], [9.053817, 1.5195, 6.030216], [12.47873, 1.5195, 10.789932], [8.149829, 0.0, 1.345905], [11.574742, 0.0, 6.105621], [14.999655, 0.0, 10.865337], [0.773847, 1.5195, 1.293833], [4.19876, 1.5195, 6.053549], [7.623673, 1.5195, 10.813265], [10.011827, 0.0, 3.413811], [13.43674, 0.0, 8.173527], [16.861653, 0.0, 12.933243], [2.651066, 1.5195, 3.465883], [6.075979, 1.5195, 8.225599], [9.500892, 1.5195, 12.985315], [4.928141, 0.0, 3.868524], [8.353054, 0.0, 8.62824], [11.777967, 0.0, 13.387956], [12.532752, 1.5195, 3.489216], [15.957665, 1.5195, 8.248932], [4.645835, 1.5195, 13.008648], [15.079901, 0.0, 3.610625], [3.768071, 0.0, 8.370341], [7.192984, 0.0, 13.130057], [7.243443, 1.5195, 3.775701], [10.668356, 1.5195, 8.535417], [14.093269, 1.5195, 13.295133], [4.948573, 0.0, 0.042468], [8.373486, 0.0, 4.802184], [11.798399, 0.0, 9.5619], [18.411343, 1.5195, 28.283699], [1.282842, 1.5195, 4.692929], [4.707755, 1.5195, 9.452645], [13.213083, 0.0, 4.717248], [16.637996, 0.0, 9.476964], [5.326166, 0.0, 14.23668], [5.566984, 1.5195, 4.826503], [8.991897, 1.5195, 9.586219], [12.41681, 1.5195, 14.345935], [14.769479, 0.0, 1.810564], [3.457649, 0.0, 6.57028], [6.882562, 0.0, 11.329996], [7.293885, 1.5195, 1.936476], [10.718798, 1.5195, 6.696192], [14.143711, 1.5195, 11.455908], [3.392178, 0.0, 2.949153], [6.817091, 0.0, 7.708869], [10.242004, 0.0, 12.468585], [10.867772, 1.5195, 2.823241], [14.292685, 1.5195, 7.582957], [2.980855, 1.5195, 12.342673], [13.57216, 0.0, 15.296236], [16.998385, 0.0, 19.986682], [5.687867, 0.0, 24.677128], [6.203789, 1.5195, 15.296236], [9.630014, 1.5195, 19.986682], [13.056239, 1.5195, 24.677128], [8.605984, 0.0, 15.307745], [12.032209, 0.0, 19.998191], [15.458434, 0.0, 24.688637], [15.974355, 1.5195, 15.307745], [4.663837, 1.5195, 19.998191], [8.090062, 1.5195, 24.688637], [3.754956, 0.0, 15.515833], [7.181181, 0.0, 20.206279], [10.607406, 0.0, 24.896725], [11.123327, 1.5195, 15.515833], [14.549552, 1.5195, 20.206279], [17.975777, 1.5195, 24.896725], [5.484004, 0.0, 17.732909], [8.910229, 0.0, 22.423355], [12.336454, 0.0, 27.113801], [12.852376, 1.5195, 17.732909], [16.278601, 1.5195, 22.423355], [19.704826, 1.5195, 27.113801], [15.369719, 0.0, 17.940997], [18.795944, 0.0, 22.631443], [7.485426, 0.0, 27.321889], [8.001348, 1.5195, 17.940997], [11.427573, 1.5195, 22.631443], [14.853798, 1.5195, 27.321889], [10.403543, 0.0, 17.952506], [13.829768, 0.0, 22.642952], [17.255993, 0.0, 27.333398], [17.771914, 1.5195, 17.952506], [6.461396, 1.5195, 22.642952], [9.887621, 1.5195, 27.333398], [15.314165, 0.0, 14.293165], [4.003647, 0.0, 18.983611], [7.429872, 0.0, 23.674057], [7.945794, 1.5195, 14.293165], [11.372019, 1.5195, 18.983611], [14.798244, 1.5195, 23.674057], [8.661537, 0.0, 18.955577], [12.087762, 0.0, 23.646023], [15.513987, 0.0, 28.336469], [16.029909, 1.5195, 18.955577], [19.456134, 1.5195, 23.646023], [8.145616, 1.5195, 28.336469], [10.26407, 0.0, 16.090831], [13.690295, 0.0, 20.781277], [17.11652, 0.0, 25.471723], [17.632441, 1.5195, 16.090831], [6.321923, 1.5195, 20.781277], [9.748148, 1.5195, 25.471723], [13.711633, 0.0, 17.157911], [17.137858, 0.0, 21.848357], [5.82734, 0.0, 26.538803], [6.343262, 1.5195, 17.157911], [9.769487, 1.5195, 21.848357], [13.195712, 1.5195, 26.538803]]}, "structure_after_relaxing_A": {"symbols": ["O", "O", "O", "O", "O", "O", "O", "O", "O", "O", "O", "O", "O", "O", "O", "O", "O", "O", "O", "O", "O", "O", "O", "O", "O", "O", "O", "O", "O", "O", "O", "O", "O", "O", "O", "O", "In", "In", "In", "Al", "Al", "Al", "In", "In", "In", "Al", "Al", "Al", "Al", "Al", "Al", "Ga", "Ga", "Ga", "Al", "Al", "Al", "Ga", "Ga", "Ga", "O", "O", "O", "O", "O", "O", "O", "O", "O", "O", "O", "O", "O", "O", "O", "O", "O", "O", "O", "O", "O", "O", "O", "O", "O", "O", "O", "O", "O", "O", "O", "O", "O", "O", "O", "O", "Ga", "Ga", "Ga", "Ga", "Ga", "Ga", "Ga", "Ga", "Ga", "Ga", "Ga", "Ga", "Ga", "Ga", "Ga", "Ga", "Ga", "Ga", "Ga", "Ga", "Ga", "Ga", "Ga", "Ga"], "cell": [[14.736743, 0.0, 0.0], [0.0, 3.039, 0.0], [5.816671, 0.0, 28.350486]], "positions": [[3.167523, 0.0, 1.179735], [6.506668, 0.0, 5.908807], [9.932242, -0.0, 10.653719], [10.783033, 1.5195, 0.977059], [14.343127, 1.5195, 5.743731], [3.000637, 1.5195, 10.54407], [13.154886, -0.0, 0.97029], [1.921686, 0.0, 5.650908], [5.334028, -0.0, 10.395583], [5.744526, 1.5195, 1.244095], [9.053817, 1.5195, 6.030216], [12.480725, 1.5195, 10.806421], [8.318746, 0.0, 1.305557], [11.574742, 0.0, 6.105621], [14.972693, -0.0, 10.813333], [0.717245, 1.5195, 1.311903], [4.19876, 1.5195, 6.053549], [7.621998, 1.5195, 10.814842], [10.038789, 0.0, 3.465815], [13.43674, 0.0, 8.173527], [16.692736, -0.0, 12.973591], [2.652741, 1.5195, 3.464306], [6.075979, 1.5195, 8.225599], [9.557495, 1.5195, 12.967245], [4.940711, 0.0, 3.883565], [8.353054, 0.0, 8.62824], [11.856597, 0.0, 13.308858], [12.530758, 1.5195, 3.472727], [15.957665, 1.5195, 8.248932], [4.530214, 1.5195, 13.035053], [15.07924, 0.0, 3.625429], [3.768071, 0.0, 8.370341], [7.107216, -0.0, 13.099413], [7.274102, 1.5195, 3.735078], [10.668356, 1.5195, 8.535417], [14.228449, 1.5195, 13.302089], [5.027201, -0.0, 0.026579], [8.373486, 0.0, 4.802184], [11.813254, -0.0, 9.560785], [18.302069, 1.5195, 28.388744], [1.282842, 1.5195, 4.692929], [4.691374, 1.5195, 9.453371], [13.198228, 0.0, 4.718363], [16.637996, 0.0, 9.476964], [5.247538, 0.0, 14.252569], [5.583365, 1.5195, 4.825777], [8.991897, 1.5195, 9.586219], [12.526084, 1.5195, 14.24089], [14.71805, -0.0, 1.84656], [3.457649, 0.0, 6.57028], [6.861527, 0.0, 11.29605], [7.429069, 1.5195, 1.877579], [10.718798, 1.5195, 6.696192], [14.165357, 1.5195, 11.459563], [3.413212, -0.0, 2.983098], [6.817091, 0.0, 7.708869], [10.293432, 0.0, 12.432588], [10.846125, 1.5195, 2.819585], [14.292685, 1.5195, 7.582957], [2.84567, 1.5195, 12.401569], [13.477714, 0.0, 15.267965], [16.998385, 0.0, 19.986682], [5.682761, -0.0, 24.688716], [6.350891, 1.5195, 15.319049], [9.630014, 1.5195, 19.986682], [13.071822, 1.5195, 24.647315], [8.691016, 0.0, 15.210606], [12.032209, 0.0, 19.998191], [15.459788, 0.0, 24.713568], [15.870243, 1.5195, 15.299617], [4.663837, 1.5195, 19.998191], [8.075372, 1.5195, 24.676234], [3.586732, 0.0, 15.559243], [7.181181, 0.0, 20.206279], [10.617563, -0.0, 24.925533], [11.178866, 1.5195, 15.513647], [14.549552, 1.5195, 20.206279], [17.963651, 1.5195, 24.882427], [5.473847, 0.0, 17.704101], [8.910229, 0.0, 22.423355], [12.504678, -0.0, 27.070391], [12.864502, 1.5195, 17.747207], [16.278601, 1.5195, 22.423355], [19.649288, 1.5195, 27.115987], [15.368365, -0.0, 17.916067], [18.795944, 0.0, 22.631443], [7.400394, -0.0, 27.419028], [8.016038, 1.5195, 17.9534], [11.427573, 1.5195, 22.631443], [14.95791, 1.5195, 27.330018], [10.408649, 0.0, 17.940918], [13.829768, 0.0, 22.642952], [17.350439, -0.0, 27.361669], [17.756331, 1.5195, 17.982319], [6.461396, 1.5195, 22.642952], [9.740519, 1.5195, 27.310585], [15.217845, 0.0, 14.294218], [4.003648, 0.0, 18.983611], [7.414414, -0.0, 23.671023], [8.062502, 1.5195, 14.173912], [11.372019, 1.5195, 18.983611], [14.811534, 1.5195, 23.668294], [8.676996, 0.0, 18.958611], [12.087763, 0.0, 23.646023], [15.610308, -0.0, 28.335416], [16.016619, 1.5195, 18.96134], [19.456134, 1.5195, 23.646023], [8.028908, 1.5195, 28.455722], [10.309093, -0.0, 16.064972], [13.690295, 0.0, 20.781277], [17.133405, -0.0, 25.505695], [17.490932, 1.5195, 16.145454], [6.321923, 1.5195, 20.781277], [9.721808, 1.5195, 25.454738], [13.694748, 0.0, 17.123939], [17.137858, 0.0, 21.848357], [5.782317, 0.0, 26.564662], [6.369602, 1.5195, 17.174896], [9.769487, 1.5195, 21.848357], [13.337222, 1.5195, 26.48418]]}}, "run_times": ["r²SCAN relaxation of a strained layer in the DFT code (20 atoms): 22 s on 16 vCPUs (AMD EPYC).", "r²SCAN bands and permittivity of a strained layer in the DFT code (20 atoms): 38 s on 16 vCPUs (AMD EPYC).", "r²SCAN, HSE06, dielectric-dependent hybrid and spin–orbit levels of a strained layer in the DFT code (20 atoms): 33 s on 16 vCPUs (AMD EPYC).", "r²SCAN relaxation of a strained layer in the DFT code (20 atoms): 19 s on 16 vCPUs (AMD EPYC).", "r²SCAN bands and permittivity of a strained layer in the DFT code (20 atoms): 196 s on 16 vCPUs (AMD EPYC).", "r²SCAN, HSE06, dielectric-dependent hybrid and spin–orbit levels of a strained layer in the DFT code (20 atoms): 56 s on 16 vCPUs (Intel Xeon).", "r²SCAN relaxation of the superlattice (120 atoms): 37 s on 16 vCPUs (AMD EPYC)."]}